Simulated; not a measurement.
{"formula": "Cs3Mo4O4(PO4)3", "space_group": "P1", "property": "electric field gradients and quadrupole couplings", "method": {"name": "r²SCAN+U (U = 2.7 eV on Mo)", "program": "our DFT code", "known_error": "In our tests on 74 crystals, none a known magnet or with a U, 83 quadrupole couplings lay typically 10% from the measured ones, but small ones can be far off, and in four salts with nearly degenerate d orbitals Fe's Mössbauer splittings were mostly 1.6 to 3 times too large."}, "notes": ["The gradients are for atoms at rest. Vzz is the tensor's principal value of largest size. A coupling is the size of eQVzz/h, for the isotope's tabulated quadrupole moment Q (Stone, IAEA, INDC(NDS)-0833, 2021). A site's number counts its element's sites in the structure's order.", "The gradients are those of the magnetic state, whose order, uneven filling of the orbitals or slight distortion can give a site a gradient or an asymmetry that the structure's symmetry forbids. Where it makes a site's atoms differ, the largest is given. An NQR line leaves out the hyperfine field of that order, which would split it.", "The remaining notes are on the crystal's structure and ground state.", "In r²SCAN+U, our DFT code puts Mo₂O₃, of which our lists have no measured sample, 0.2 eV per Mo below a mixture of Mo and MoO₂, with the metal at its fitted energy. VASP, whose U acts on other orbitals, puts it 0.1 eV above. So the energy of a reaction in which trivalent Mo changes its valence is unsure by a few tenths of an eV per Mo, which can bear on the energy above the hull.", "The gap in r²SCAN+U may be too narrow, but a U on Mo or W can also open a gap in a crystal that is really a metal.", "r²SCAN+U can choose the wrong magnetic order, or give one to a crystal that really has none.", "With a U, an order of the d orbitals can distort a crystal far more than it really does."], "caution": "Some of these results are doubtful; see the notes after them.", "values": {"sites": {"Cs1": {"Vzz_1e21_V_per_m2": 13.5, "asymmetry": 0.22, "isotope": "133Cs", "quadrupole_coupling_size_MHz": 1.12, "highest_NQR_line_MHz": 0.238}, "Cs2": {"Vzz_1e21_V_per_m2": 13.3, "asymmetry": 0.11, "isotope": "133Cs", "quadrupole_coupling_size_MHz": 1.1, "highest_NQR_line_MHz": 0.236}, "Cs3": {"Vzz_1e21_V_per_m2": 13.4, "asymmetry": 0.03, "isotope": "133Cs", "quadrupole_coupling_size_MHz": 1.11, "highest_NQR_line_MHz": 0.238}, "Mo1": {"Vzz_1e21_V_per_m2": -12.6, "asymmetry": 0.88, "isotope": "95Mo", "quadrupole_coupling_size_MHz": 6.72, "highest_NQR_line_MHz": 1.81}, "Mo2": {"Vzz_1e21_V_per_m2": 3.29, "asymmetry": 0.46, "isotope": "95Mo", "quadrupole_coupling_size_MHz": 1.75, "highest_NQR_line_MHz": 0.506}, "Mo3": {"Vzz_1e21_V_per_m2": -10.8, "asymmetry": 0.96, "isotope": "95Mo", "quadrupole_coupling_size_MHz": 5.76, "highest_NQR_line_MHz": 1.54}, "Mo4": {"Vzz_1e21_V_per_m2": 2.41, "asymmetry": 0.48, "isotope": "95Mo", "quadrupole_coupling_size_MHz": 1.28, "highest_NQR_line_MHz": 0.37}, "P1": {"Vzz_1e21_V_per_m2": -1.44, "asymmetry": 0.94}, "P2": {"Vzz_1e21_V_per_m2": 1.5, "asymmetry": 0.53}, "P3": {"Vzz_1e21_V_per_m2": 1.15, "asymmetry": 0.17}, "O1": {"Vzz_1e21_V_per_m2": 9.34, "asymmetry": 0.45, "Vzz_axis": "towards a neighbouring P", "isotope": "17O", "quadrupole_coupling_size_MHz": 5.78, "highest_NQR_line_MHz": 1.67}, "O2": {"Vzz_1e21_V_per_m2": 9.0, "asymmetry": 0.32, "Vzz_axis": "towards a neighbouring P", "isotope": "17O", "quadrupole_coupling_size_MHz": 5.57, "highest_NQR_line_MHz": 1.64}, "O3": {"Vzz_1e21_V_per_m2": 1.66, "asymmetry": 0.97, "isotope": "17O", "quadrupole_coupling_size_MHz": 1.03, "highest_NQR_line_MHz": 0.273}, "O4": {"Vzz_1e21_V_per_m2": 9.39, "asymmetry": 0.39, "Vzz_axis": "towards a neighbouring P", "isotope": "17O", "quadrupole_coupling_size_MHz": 5.82, "highest_NQR_line_MHz": 1.7}, "O5": {"Vzz_1e21_V_per_m2": -2.53, "asymmetry": 0.34, "Vzz_axis": "at 71° to its shortest bond (to Mo)", "isotope": "17O", "quadrupole_coupling_size_MHz": 1.57, "highest_NQR_line_MHz": 0.46}, "O6": {"Vzz_1e21_V_per_m2": 9.68, "asymmetry": 0.45, "Vzz_axis": "towards a neighbouring P", "isotope": "17O", "quadrupole_coupling_size_MHz": 5.99, "highest_NQR_line_MHz": 1.73}, "O7": {"Vzz_1e21_V_per_m2": 9.22, "asymmetry": 0.36, "Vzz_axis": "towards a neighbouring P", "isotope": "17O", "quadrupole_coupling_size_MHz": 5.71, "highest_NQR_line_MHz": 1.67}, "O8": {"Vzz_1e21_V_per_m2": 9.44, "asymmetry": 0.42, "Vzz_axis": "towards a neighbouring P", "isotope": "17O", "quadrupole_coupling_size_MHz": 5.84, "highest_NQR_line_MHz": 1.7}, "O9": {"Vzz_1e21_V_per_m2": 9.61, "asymmetry": 0.47, "Vzz_axis": "towards a neighbouring P", "isotope": "17O", "quadrupole_coupling_size_MHz": 5.95, "highest_NQR_line_MHz": 1.72}, "O10": {"Vzz_1e21_V_per_m2": 9.2, "asymmetry": 0.33, "Vzz_axis": "towards a neighbouring P", "isotope": "17O", "quadrupole_coupling_size_MHz": 5.7, "highest_NQR_line_MHz": 1.68}, "O11": {"Vzz_1e21_V_per_m2": -3.1, "asymmetry": 0.61, "Vzz_axis": "at 73° to its shortest bond (to Mo)", "isotope": "17O", "quadrupole_coupling_size_MHz": 1.92, "highest_NQR_line_MHz": 0.542}, "O12": {"Vzz_1e21_V_per_m2": 9.57, "asymmetry": 0.4, "Vzz_axis": "towards a neighbouring P", "isotope": "17O", "quadrupole_coupling_size_MHz": 5.92, "highest_NQR_line_MHz": 1.72}, "O13": {"Vzz_1e21_V_per_m2": 9.38, "asymmetry": 0.38, "Vzz_axis": "towards a neighbouring P", "isotope": "17O", "quadrupole_coupling_size_MHz": 5.81, "highest_NQR_line_MHz": 1.7}, "O14": {"Vzz_1e21_V_per_m2": -3.22, "asymmetry": 0.6, "Vzz_axis": "at 64° to its shortest bond (to Mo)", "isotope": "17O", "quadrupole_coupling_size_MHz": 1.99, "highest_NQR_line_MHz": 0.563}, "O15": {"Vzz_1e21_V_per_m2": 9.27, "asymmetry": 0.34, "Vzz_axis": "towards a neighbouring P", "isotope": "17O", "quadrupole_coupling_size_MHz": 5.74, "highest_NQR_line_MHz": 1.68}, "O16": {"Vzz_1e21_V_per_m2": 9.42, "asymmetry": 0.36, "Vzz_axis": "towards a neighbouring P", "isotope": "17O", "quadrupole_coupling_size_MHz": 5.83, "highest_NQR_line_MHz": 1.71}}}, "structure": {"cell": {"a": 7.985, "b": 8.007, "c": 8.03, "alpha": 90.59, "beta": 91.02, "gamma": 91.09}, "sites": [["Cs", "1a", 0, 0, 0], ["Cs", "1a", 0.0137, 0.496, 0.4864], ["Cs", "1a", 0.5034, 0.9932, 0.4925], ["Mo", "1a", 0.371, 0.6316, 0.8709], ["Mo", "1a", 0.3743, 0.3668, 0.1326], ["Mo", "1a", 0.6385, 0.3639, 0.8665], ["Mo", "1a", 0.6432, 0.6349, 0.1415], ["P", "1a", 0.0066, 0.497, 0.9975], ["P", "1a", 0.5067, 0.9979, 0.0012], ["P", "1a", 0.5089, 0.498, 0.5038], ["O", "1a", 0.1074, 0.3793, 0.1092], ["O", "1a", 0.1162, 0.6027, 0.877], ["O", "1a", 0.3826, 0.6283, 0.1232], ["O", "1a", 0.3868, 0.0998, 0.1078], ["O", "1a", 0.3892, 0.3792, 0.8686], ["O", "1a", 0.3943, 0.6106, 0.6074], ["O", "1a", 0.3935, 0.884, 0.8834], ["O", "1a", 0.3948, 0.381, 0.3962], ["O", "1a", 0.6168, 0.1015, 0.8823], ["O", "1a", 0.6204, 0.3808, 0.6118], ["O", "1a", 0.6201, 0.6206, 0.8806], ["O", "1a", 0.6247, 0.9008, 0.1169], ["O", "1a", 0.6295, 0.6108, 0.4062], ["O", "1a", 0.6372, 0.3738, 0.1117], ["O", "1a", 0.8951, 0.3833, 0.8803], ["O", "1a", 0.9107, 0.6186, 0.1071]], "relaxed_in": "r²SCAN+U (U = 2.7 eV on Mo)", "starting_structure": "a calculated one from the Open Quantum Materials Database"}, "ground_state": {"method": "r²SCAN+U", "program": "our DFT code", "energy_above_hull_meV_per_atom": 21, "magnetic_order": "ferrimagnetic"}, "notes_on_the_results": {"notes": ["By Löwdin's projections, O12's p orbital along the axis of Vzz holds 1.55 electrons, and the two across it 1.77 each on average; O6's p orbital along the axis of Vzz holds 1.55 electrons, and the two across it 1.77 each on average; O9's p orbital along the axis of Vzz holds 1.54 electrons, and the two across it 1.77 each on average. These counts move charge from anions to cations, so they compare only between sites with like neighbours, and to about 0.03 electron. In our tests such counts followed large changes of a gradient, but not always those of about 10%.", "Where the asymmetry is near 1, Vzz's sign and axis say little.", "The remaining notes are on the crystal's structure and ground state.", "The crystal's relaxation began in space group P-43m with 26 atoms in the primitive cell, and didn't keep that symmetry.", "Against the structure on which the magnetic orders were first compared, the lowest one's relaxation shifts atoms by up to 0.08 Å.", "The electrons with a U may settle in several states, and this is the lowest that a search found in this cell.", "A U works against bonds between atoms of Mo or W, and favours moments in their place. In this crystal, atoms of Mo or W have moments, and their polyhedra share edges or faces. Not all such neighbours really bond. But if these do, their moments, their couplings and the gap may be false, and a form with shorter bonds may be more stable. An oxide may also seem much more stable than it is: of 36 with such moments, the U lowered the energy above the hull in 28, and by over 100 meV per atom in 11."]}, "run_times": {"this_property": ["Our DFT code, r²SCAN+U single point with electric field gradients (26 atoms, 90 k-points, spin-polarised): 2.9 min on 16 vCPUs (Intel Xeon).", "Our DFT code, r²SCAN+U single point (26 atoms, 90 k-points, spin-polarised): 3.7 min on 16 vCPUs (Intel Xeon).", "Together these used 1.8 vCPU-hours."]}}